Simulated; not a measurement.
{"formula": "Mg3Nb2O8", "space_group": "C2/m", "property": "relaxed structure and formation energy", "method": {"name": "r²SCAN", "program": "dft", "known_error": "On oxides and halides in our tests, it missed measured formation enthalpies by 0.07 eV per atom and volumes by 1% on average. Its competing phases and elements may have used any of our builds. Put on one zero, their energies agreed within 0.13 meV per atom in nine of ten, but about one magnetic run in fifty ended in another state."}, "notes": ["A learned potential took the relaxation's first steps, and DFT finished it. No distortion of lower symmetry was looked for, except any that an order of spins or orbitals brings, so the crystal may be unstable against one.", "The hull is built from a list of measured and predicted phases of these elements, in the same method. Most of those were relaxed by a learned potential and then loosely by DFT, which in a few left the potential's cell as it was.", "In our tests the cohesive energies of 22 transition metals missed by 0.4 eV per atom on average, and a compound carries its elements' errors in proportion.", "A label such as Mg1 counts that element's sites, in the structure's order.", "The formation energy is relative to hcp Mg, bcc Nb and O₂ molecules.", "In a wide-gap oxide of Ti, V, Nb, Ta, Mo or W, the gap in r²SCAN is typically 0 to 15% below the measured edge of absorption, by our tests."], "structure": {"cell": {"a": 10.475, "b": 6.077, "c": 5.173, "beta": 111.57}, "sites": [["Mg", "2a", 0, 0, 0], ["Mg", "4h", 0, 0.2569, 0.5], ["Nb", "4i", 0.3113, 0, 0.8488], ["O", "4i", 0.1157, 0, 0.7447], ["O", "4i", 0.3834, 0, 0.2315], ["O", "8j", 0.1182, 0.2521, 0.2545]], "relaxed_in": "r²SCAN", "before_relaxation": {"source": "a calculated one from the Alexandria database", "space_group": "C2/m", "cell": {"a": 10.575, "b": 6.17, "c": 5.259, "beta": 111.31}, "sites": [["Mg", "2a", 0, 0, 0], ["Mg", "4h", 0, 0.2565, 0.5], ["Nb", "4i", 0.3123, 0, 0.8532], ["O", "4i", 0.1153, 0, 0.7436], ["O", "4i", 0.3839, 0, 0.2346], ["O", "8j", 0.1175, 0.2525, 0.2523]]}}, "values": {"formation_energy_eV_per_atom": -2.952, "energy_above_hull_meV_per_atom": 47, "cohesive_energy_eV_per_atom": 6.08, "band_gap_eV": 4.82, "gap_is_direct": false, "least_direct_gap_eV": 4.94, "density_g_per_cm3": 4.19, "volume_Å3_per_atom": 11.78, "magnetic_order": "none", "dimensions_of_bonding": 3, "is_polar": false, "nearest_neighbours_Å": {"Nb–O": 1.84, "Mg–O": 2.07}, "neighbours": {"Mg1": "6 O (2 at 2.09 and 4 at 2.10 Å) [MgO₆ octahedron, angles 86 to 94°]", "Mg2": "6 O (2 at 2.07 and 4 at 2.09 Å) [MgO₆ octahedron, angles 84 to 95°]", "Nb": "4 O (3 at 1.84 and 1 at 1.92 Å) [NbO₄ tetrahedron, angles 105 to 115°]", "O1": "1 Nb at 1.92 Å and 3 Mg at 2.09 Å", "O2": "1 Nb at 1.84 Å and 2 Mg at 2.09 Å", "O3": "1 Nb at 1.84 Å and 2 Mg at 2.07 and 2.10 Å"}, "shortest_distances_of_other_pairs_Å": {"Mg–Mg": 2.95, "Mg–Nb": 3.46, "Nb–Nb": 3.68}, "lowest_mixture_of_other_formulas": [{"formula": "Mg4Nb2O9", "space_group": "P-3c1", "share_of_atoms": 0.769, "formation_energy_eV_per_atom": -3.001, "structure_is_from": "the Materials Project"}, {"formula": "MgNb2O6", "space_group": "Pbcn", "share_of_atoms": 0.231, "formation_energy_eV_per_atom": -2.993, "structure_is_from": "the Materials Project"}], "energy_above_that_mixture_meV_per_atom": 47}, "notes_on_the_results": {"notes": ["Through its 6 O, each Mg shares edges with 4 Mg, and corners with 6 Nb. Through its 4 O, Nb shares corners with 9 Mg.", "Another structure of this formula, one built by analogy with a form of Mg₃V₂O₈, in space group Cmce, lies 1 meV per atom below the crystal, which counts as a tie, and its volume is about 2% larger.", "No moments survive from a start with parallel spins.", "The band gap is indirect, from a point near k = (0, 0.24, 0) to the zone-boundary point k = (0, 0, 0.5). The least direct gap lies at a point near k = (0, 0.17, 0). Here k is in the reciprocal axes of the conventional cell."]}, "run_times": {"relaxation_and_ground_state": ["The learned potential PET-MAD, first guess at the structure, which DFT may not use (13 atoms): 10 s on 4 vCPUs (AMD EPYC).", "r²SCAN single point, 2 runs (13 atoms): 10 s (252 k-points) and 13 s (64 k-points, spin-polarised) on 4 vCPUs.", "r²SCAN relaxation (13 atoms, 64 k-points, 5 steps): 13 s on 4 vCPUs (Intel Xeon 6975P-C).", "r²SCAN single point with band energies, 3 runs (13 atoms, 64 k-points): from 6 s (bands at 10 k-points) to 10 s (bands at 114 k-points) on 4 vCPUs (AMD EPYC), summing to 24 s.", "Together these used 4.7 vCPU-minutes."]}}